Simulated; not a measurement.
{"material": "amorphous SiO₂/largely crystalline HfO₂ with an oxide layer of 50% B and 50% Mg", "family": "dipole layers between amorphous silica and largely crystalline hafnia", "design": {"dopant": "Mg", "codopant": "B", "share": 50}, "added_cations_1e14_per_cm2": {"B": 3.63, "Mg": 3.63}, "method": "Learned potentials made this structure. NEP89 quenched the two films, and PET-MAD relaxed them, and then, with every mass set to 25 u, melted the middle of the stack at 5000 K, held it at 3200 K for 4.5 ps, cooled it to 1400 K in 9 ps and then to 100 K, and relaxed it. r²SCAN at 500 eV (PAW, Γ point, dipole correction) then relaxed it for up to 12 steps, towards 0.12 eV/Å. Atoms tagged 0 stayed where the potentials put them, and those tagged 2 moved as one body. The undoped stacks' and crystalline oxides' values were calculated beforehand in the DFT code, with the same PAW files. A threshold shift is the vacuum step of a blank, which is the same stack with a layer of HfO₂, less this stack's.", "check_against_measurements": "This method missed its check: for six elements, differences between mean shifts were 0.32 V off, where 0.25 was allowed and predicting no change gives 0.44. That supports a large change's direction, and not its size. The other quantities are unchecked.", "limits": "There is no silicon channel, gate metal or fixed charge, and the layer was put at the interface by hand. The potentials have no explicit long-range electrostatics. PET-MAD's energies favour large dipoles more than r²SCAN's do, so it probably exaggerates differences between layers. The slab's free faces can set its gap. The melt's height is fixed by an assumed volume for each oxide, which the added thickness mostly repeats.", "note": "This is one small glass. Its step scatters from glass to glass by 0.6 to 1.2 V, depending on the layer, so only the mean of many is a prediction. A state's shares are as the DFT code divides it among the atoms, and another division would give other shares.", "zero_of_the_shifts": "The blank only adds HfO₂ to HfO₂, which should shift nothing, yet its vacuum step lies 0.26 ± 0.05 V from that of the stack with no layer, for an unknown cause. So the zero of these shifts is unsure by about that much, and those from the blank were mostly more negative than the measured ones. This layer's mean shift is negative from the blank and positive from the stack with no layer, so the calculation doesn't show which way it moves a threshold.", "threshold_shift_of_all_cells_V": {"mean": -0.23, "standard_error": 0.079, "cells": 127, "mean_from_the_stack_with_no_layer": 0.039}, "r2SCAN": {"vacuum_step_hafnia_less_silica_eV": -0.548, "slab_gap_eV": 4.257, "highest_filled_state_shares": {"Si": 0.0, "O": 0.93, "Hf": 0.02, "Mg": 0.0, "B": 0.04}, "lowest_empty_state_shares": {"Si": 0.27, "O": 0.6, "Hf": 0.11, "Mg": 0.01, "B": 0.01}, "threshold_shift_V": -0.931, "largest_force_left_eV_per_angstrom": 0.343, "dopants": {"B": {"effective_coordination_number": 2.68, "oxygen_bond_angstrom": 1.347, "share_of_its_oxygens_on_Si": 0.36, "share_of_its_oxygens_on_Hf": 0.55}, "Mg": {"effective_coordination_number": 4.18, "oxygen_bond_angstrom": 2.011, "share_of_its_oxygens_on_Si": 0.27, "share_of_its_oxygens_on_Hf": 0.73}}, "Si_O_Si_bridges": 44, "oxygens_on_one_Si": 8, "O_O_bonds": 0}, "structure_from_the_learned_potentials": {"cell_angstrom": [10.5, 10.5, 28.0], "elements": "Si O Si O O O O O O Si O O Si O O O Si O O O Si O O O Si O O O O O Si O Si Si Si Si Si Si O O O O O Si Si O O O Si O O Si O Si Si O O Si O Si O O O O Si O O O O O Si O O Hf O O O O O O O O Hf Hf O Hf O O Hf O O O O O O O O O Hf Hf Hf Hf Hf Hf Hf O Hf O O O O O Hf Hf Hf Hf O O O Hf O O O Hf O O O Hf O O O O O Hf Hf O O O O Hf O Hf O O O O Mg B B O O O B O Mg O O B Mg Mg O O", "tags": "001010011000010001111111000001010000111000110110110101100110010001101110211221221112112121212112221212111221111211212211222211222212122112121221111111111111111111", "positions_angstrom": [[4.132, 8.754, 5.834], [2.688, 8.373, 5.132], [0.697, 5.559, 11.059], [7.721, 10.191, 6.195], [7.239, 6.201, 12.056], [3.812, 10.216, 6.442], [1.936, 1.716, 5.952], [1.614, 1.682, 10.459], [1.724, 8.806, 11.923], [5.612, 3.394, 6.546], [0.353, 2.418, 8.042], [10.269, 0.332, 6.548], [8.254, 7.881, 8.369], [4.409, 1.884, 12.893], [8.756, 3.938, 7.804], [3.432, 5.638, 8.252], [9.342, 2.672, 8.635], [1.579, 9.818, 9.399], [1.079, 4.057, 10.736], [4.868, 3.031, 10.561], [2.546, 9.116, 10.55], [7.324, 4.553, 9.975], [9.568, 7.354, 14.318], [0.299, 2.295, 12.596], [0.407, 1.832, 6.504], [3.043, 1.366, 8.222], [9.001, 9.326, 8.352], [4.945, 4.82, 6.122], [0.233, 7.231, 5.453], [9.59, 5.691, 11.087], [9.237, 6.753, 5.892], [3.337, 7.861, 9.886], [8.638, 3.799, 6.177], [2.546, 6.866, 8.877], [3.883, 5.871, 6.697], [1.753, 7.31, 5.979], [0.464, 2.613, 11.038], [4.458, 3.275, 12.136], [3.551, 10.43, 10.574], [9.83, 2.774, 5.676], [2.514, 5.866, 5.802], [5.71, 3.415, 8.15], [9.526, 2.613, 10.239], [10.241, 1.405, 13.852], [7.04, 8.724, 5.976], [3.105, 4.142, 12.506], [1.312, 6.413, 9.848], [8.46, 1.379, 8.158], [5.729, 4.152, 9.711], [4.631, 10.246, 14.333], [4.424, 7.41, 6.722], [8.042, 5.876, 10.685], [5.634, 8.903, 5.172], [5.713, 5.69, 12.215], [3.666, 1.002, 14.039], [9.16, 6.843, 7.515], [8.917, 5.226, 5.464], [2.475, 0.699, 9.562], [7.932, 7.22, 9.784], [3.354, 1.25, 6.653], [6.888, 8.104, 7.497], [10.407, 10.273, 13.47], [7.098, 3.296, 5.88], [4.581, 2.198, 6.142], [8.854, 0.055, 7.308], [2.318, 5.112, 14.59], [2.343, 0.354, 13.391], [1.863, 7.658, 7.599], [5.664, 4.158, 12.774], [5.136, 5.512, 10.636], [1.395, 9.561, 13.359], [8.114, 7.74, 5.229], [9.192, 1.495, 22.814], [6.882, 1.458, 17.595], [8.125, 5.031, 19.234], [6.383, 1.492, 22.864], [9.193, 4.997, 22.811], [7.987, 8.346, 19.156], [1.453, 3.244, 21.052], [3.949, 8.493, 22.815], [5.731, 10.23, 17.016], [0.137, 5.154, 19.067], [1.53, 8.466, 17.578], [10.488, 10.242, 22.44], [8.026, 3.193, 17.448], [4.222, 3.188, 18.648], [3.944, 1.5, 22.81], [5.382, 1.433, 18.975], [7.821, 1.494, 21.341], [3.116, 9.673, 16.958], [3.984, 6.743, 20.855], [0.627, 10.259, 17.253], [9.199, 8.495, 22.814], [5.477, 3.055, 17.017], [7.062, 1.521, 15.492], [3.94, 4.997, 22.815], [6.382, 4.993, 22.865], [3.978, 3.25, 20.855], [6.809, 4.691, 16.78], [5.238, 6.744, 22.441], [6.947, 8.529, 17.409], [2.572, 4.995, 21.339], [9.484, 3.343, 18.78], [9.262, 6.686, 18.702], [4.177, 6.678, 18.787], [6.704, 3.244, 21.051], [10.49, 6.744, 22.436], [0.019, 8.42, 18.933], [2.892, 1.447, 18.784], [5.338, 8.326, 18.627], [8.194, 10.214, 17.394], [9.23, 3.243, 20.857], [1.519, 5.118, 17.633], [1.42, 1.769, 16.99], [7.82, 4.994, 21.34], [4.191, 10.213, 18.57], [9.232, 10.242, 20.857], [1.134, 4.994, 22.862], [5.261, 7.652, 15.561], [9.652, 10.35, 18.749], [1.133, 1.493, 22.868], [6.39, 8.495, 22.866], [6.707, 10.243, 21.049], [5.233, 3.244, 22.438], [2.87, 6.753, 17.261], [0.326, 3.533, 17.14], [6.708, 6.745, 21.054], [5.24, 10.242, 22.439], [1.457, 10.244, 21.052], [3.983, 10.241, 20.858], [5.352, 5.141, 18.375], [9.233, 6.745, 20.854], [2.836, 3.559, 17.172], [2.576, 8.495, 21.341], [2.569, 1.494, 21.341], [8.168, 1.472, 19.257], [2.857, 4.992, 19.25], [1.459, 6.746, 21.047], [7.763, 6.621, 17.118], [10.484, 3.243, 22.441], [0.371, 6.739, 16.889], [7.825, 8.494, 21.342], [1.14, 8.492, 22.864], [2.79, 8.55, 19.228], [8.714, 1.938, 13.941], [3.277, 1.921, 15.297], [0.89, 6.696, 14.668], [2.288, 4.973, 13.241], [5.21, 6.522, 14.806], [0.501, 1.654, 15.238], [1.807, 8.487, 14.547], [1.322, 5.807, 12.591], [8.648, 8.083, 14.727], [5.29, 5.285, 15.411], [6.382, 10.31, 15.018], [7.692, 8.806, 15.169], [5.025, 6.613, 13.387], [7.808, 2.495, 14.841], [3.723, 8.83, 15.303], [3.883, 3.803, 15.49], [7.603, 3.811, 15.076], [0.157, 1.641, 18.738]]}, "structure_after_r2SCAN": {"cell_angstrom": [10.5, 10.5, 28.0], "elements": "Si O Si O O O O O O Si O O Si O O O Si O O O Si O O O Si O O O O O Si O Si Si Si Si Si Si O O O O O Si Si O O O Si O O Si O Si Si O O Si O Si O O O O Si O O O O O Si O O Hf O O O O O O O O Hf Hf O Hf O O Hf O O O O O O O O O Hf Hf Hf Hf Hf Hf Hf O Hf O O O O O Hf Hf Hf Hf O O O Hf O O O Hf O O O Hf O O O O O Hf Hf O O O O Hf O Hf O O O O Mg B B O O O B O Mg O O B Mg Mg O O", "tags": "001010011000010001111111000001010000111000110110110101100110010001101110211221221112112121212112221212111221111211212211222211222212122112121221111111111111111111", "positions_angstrom": [[4.132, 8.754, 5.834], [2.688, 8.373, 5.132], [0.706, 5.498, 10.932], [7.721, 10.191, 6.195], [7.237, 6.096, 12.021], [3.812, 10.216, 6.442], [1.936, 1.716, 5.952], [1.626, 1.606, 10.399], [1.857, 8.645, 11.807], [5.612, 3.394, 6.546], [0.353, 2.418, 8.042], [10.269, 0.332, 6.548], [8.254, 7.881, 8.369], [4.575, 1.737, 12.678], [8.756, 3.938, 7.804], [3.432, 5.638, 8.252], [9.342, 2.672, 8.635], [1.664, 9.747, 9.348], [1.157, 4.05, 10.444], [4.801, 3.022, 10.459], [2.666, 9.058, 10.477], [7.305, 4.513, 9.939], [9.745, 7.386, 13.549], [0.47, 2.427, 12.476], [0.407, 1.832, 6.504], [3.043, 1.366, 8.222], [9.001, 9.326, 8.352], [4.945, 4.82, 6.122], [0.233, 7.231, 5.453], [9.598, 5.571, 11.003], [9.237, 6.753, 5.892], [3.456, 7.815, 9.81], [8.638, 3.799, 6.177], [2.546, 6.866, 8.877], [3.883, 5.871, 6.697], [1.753, 7.31, 5.979], [0.54, 2.638, 10.907], [4.399, 3.171, 12.032], [3.634, 10.393, 10.503], [9.83, 2.774, 5.676], [2.514, 5.866, 5.802], [5.71, 3.415, 8.15], [9.544, 2.612, 10.229], [10.433, 1.35, 13.587], [7.04, 8.724, 5.976], [3.031, 3.906, 12.537], [1.287, 6.491, 9.821], [8.46, 1.379, 8.158], [5.713, 4.136, 9.676], [4.834, 9.89, 13.791], [4.424, 7.41, 6.722], [8.054, 5.817, 10.648], [5.634, 8.903, 5.172], [5.697, 5.622, 12.159], [3.893, 0.698, 13.731], [9.16, 6.843, 7.515], [8.917, 5.226, 5.464], [2.517, 0.642, 9.533], [7.956, 7.191, 9.782], [3.354, 1.25, 6.653], [6.888, 8.104, 7.497], [10.546, 10.235, 13.128], [7.098, 3.296, 5.88], [4.581, 2.198, 6.142], [8.854, 0.055, 7.308], [2.099, 5.033, 14.512], [2.483, 0.247, 13.131], [1.863, 7.658, 7.599], [5.568, 4.083, 12.716], [5.122, 5.481, 10.594], [1.504, 9.478, 13.183], [8.114, 7.74, 5.229], [9.556, 1.37, 22.168], [7.25, 1.326, 17.029], [8.485, 4.877, 18.465], [6.748, 1.368, 22.219], [9.557, 4.872, 22.166], [8.399, 8.305, 18.516], [1.818, 3.119, 20.407], [4.313, 8.368, 22.17], [6.092, 10.139, 16.436], [0.542, 5.055, 18.314], [1.875, 8.373, 16.955], [10.852, 10.117, 21.795], [8.604, 2.951, 16.779], [4.625, 3.147, 18.121], [4.308, 1.375, 22.164], [5.756, 1.298, 18.401], [8.185, 1.37, 20.696], [3.475, 9.615, 16.413], [4.349, 6.618, 20.21], [0.975, 10.137, 16.687], [9.563, 8.371, 22.169], [6.051, 3.023, 16.681], [6.932, 1.619, 14.846], [4.305, 4.872, 22.17], [6.746, 4.868, 22.22], [4.342, 3.126, 20.21], [7.392, 4.627, 16.538], [5.602, 6.619, 21.795], [7.299, 8.436, 16.794], [2.936, 4.87, 20.694], [10.005, 3.206, 18.155], [9.73, 6.608, 18.045], [4.543, 6.619, 18.147], [7.068, 3.119, 20.406], [10.854, 6.619, 21.791], [0.415, 8.311, 18.354], [3.264, 1.372, 18.285], [5.736, 8.262, 18.103], [8.574, 10.113, 16.654], [9.594, 3.118, 20.212], [2.011, 4.981, 16.814], [1.921, 1.536, 16.523], [8.184, 4.87, 20.695], [4.594, 10.098, 18.008], [9.596, 10.118, 20.211], [1.498, 4.87, 22.217], [5.718, 7.523, 15.405], [9.968, 10.2, 18.12], [1.497, 1.368, 22.223], [6.754, 8.371, 22.221], [7.071, 10.118, 20.403], [5.597, 3.12, 21.793], [3.287, 6.74, 16.539], [0.923, 3.31, 16.636], [7.072, 6.62, 20.409], [5.604, 10.118, 21.794], [1.821, 10.12, 20.407], [4.347, 10.116, 20.212], [5.787, 5.089, 17.961], [9.597, 6.621, 20.209], [3.459, 3.509, 16.519], [2.94, 8.37, 20.696], [2.934, 1.37, 20.696], [8.515, 1.284, 18.639], [3.219, 4.926, 18.57], [1.824, 6.621, 20.401], [8.236, 6.592, 16.486], [10.848, 3.118, 21.796], [0.663, 6.684, 16.322], [8.189, 8.37, 20.697], [1.504, 8.368, 22.218], [3.164, 8.393, 18.602], [8.886, 1.763, 13.665], [3.708, 1.537, 15.089], [0.872, 6.663, 14.316], [2.201, 4.79, 13.199], [5.539, 6.379, 14.685], [0.804, 1.511, 14.886], [1.909, 8.422, 14.38], [1.349, 5.655, 12.44], [8.82, 8.121, 13.937], [5.731, 5.159, 15.199], [6.59, 10.274, 14.432], [7.861, 8.802, 14.4], [5.028, 6.554, 13.327], [7.934, 2.494, 14.372], [4.039, 8.485, 14.906], [4.907, 3.249, 15.092], [7.894, 3.819, 14.608], [0.543, 1.454, 18.237]]}, "run_times": ["melt and quench of 2 cells with the learned potential PET-MAD, 64 runs (162 atoms): 2,674 to 4,575 s each on 4 vCPUs (AMD EPYC, Intel Xeon).", "r²SCAN relaxation, 128 runs (162 atoms): 99 to 1,332 s each on 16 vCPUs (AMD EPYC, Intel Xeon).", "HSE06 single point, 4 runs (162 atoms): 365 to 832 s each on 16 vCPUs (AMD EPYC, Intel Xeon)."]}